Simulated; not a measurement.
{"formula": "C14H9BrN2O2", "space_group": "P2_1", "property": "spin–orbit splittings at the band edges", "method": {"name": "r²SCAN with spin–orbit coupling", "program": "dft", "known_error": "In our tests on 11 semiconductors with no atom heavier than tellurium, r²SCAN's split-off energies were typically 5% under the measured ones (in Carrier and Wei, arXiv:cond-mat/0403409), while its gaps are usually too narrow, and its spin splittings have had only one test against measurement (Sakano et al., arXiv:1205.3005)."}, "notes": ["The bands, and so the gap, were made self-consistent with spin–orbit coupling, with no atom moved.", "Coordinates of k are in the reciprocal axes of the conventional cell.", "The remaining notes are on the crystal's structure and ground state.", "In a crystal of molecules, the gap in r²SCAN+rVV10 was typically 35 to 45% narrower than by G₀W₀ in our tests."], "values": {"r²SCAN_gap_without_the_coupling_eV": 3.09, "r²SCAN_gap_with_the_coupling_eV": 3.08, "valence_top_at": "near k = (0.35, 0.48, −0.62)", "conduction_bottom_at": "near k = (0.33, 0, 0.25)", "valence_spin_splitting_meV": 2, "conduction_spin_splitting_meV": 1}, "structure": {"cell": {"a": 6.255, "b": 4.985, "c": 19.01, "beta": 97.92}, "sites": [["C", "2a", 0.0076, 0.0222, 0.3725], ["C", "2a", 0.0235, 0.882, 0.8001], ["C", "2a", 0.0377, 0.1934, 0.7264], ["C", "2a", 0.0466, 0.7992, 0.0817], ["C", "2a", 0.0689, 0.6742, 0.8524], ["C", "2a", 0.0934, 0, 0.1315], ["C", "2a", 0.0753, 0.7198, 0.5876], ["C", "2a", 0.1239, 0.4002, 0.6841], ["C", "2a", 0.164, 0.2737, 0.9532], ["C", "2a", 0.2827, 0.6443, 0.887], ["C", "2a", 0.291, 0.792, 0.6046], ["C", "2a", 0.3269, 0.443, 0.938], ["C", "2a", 0.34, 0.4756, 0.6998], ["C", "2a", 0.4244, 0.6724, 0.66], ["H", "2a", -0.0261, 0.8142, 0.5437], ["H", "2a", 0.1741, 0.9589, 0.386], ["H", "2a", 0.1714, 0.6621, 0.0699], ["H", "2a", 0.2, 0.1183, 0.9929], ["H", "2a", 0.2559, 0.0271, 0.1586], ["H", "2a", 0.3891, 0.9281, 0.8345], ["H", "2a", 0.4434, 0.3772, 0.7424], ["H", "2a", 0.4087, 0.2324, 0.3279], ["H", "2a", 0.4903, 0.4208, 0.965], ["O", "2a", 0.1791, 0.4273, 0.2304], ["O", "2a", 0.445, 0.8027, 0.8731], ["N", "2a", 0.169, 0.6362, 0.2797], ["N", "2a", 0.1633, 0.0412, 0.7761], ["Br", "2a", 0.4075, 1.0599, 0.5499]], "relaxed_in": "r²SCAN+rVV10", "starting_structure": "a measured one from the Crystallography Open Database"}, "ground_state": {"method": "r²SCAN+rVV10", "program": "dft", "energy_above_hull_meV_per_atom": 322, "magnetic_order": "none"}, "notes_on_the_results": {"notes": ["Without the coupling, neither edge is a threefold level that lies clear of the other bands, so no split-off energy is given.", "Spins at the valence edge: the band's two branches lie 1.7 meV apart. The edge lies 0.161 Å⁻¹ from the zone-boundary point k = (0.5, 0.5, −0.5), where time reversal makes them meet, and 4.3 meV higher than the band there. That is more than the splitting, so the edge has been moved by something else, and no linear coefficient describes it.", "Spins at the conduction edge: the band's two branches lie within 1 meV of each other. The edge lies 0.178 Å⁻¹ from the zone-boundary point k = (0.5, 0, 0), where time reversal makes them meet, and 14 meV lower than the band there. That is more than the splitting, so the edge has been moved by something else, and no linear coefficient describes it.", "The remaining notes are on the crystal's structure and ground state.", "Its volume ends 7% smaller than in the measured structure from which it began. The calculation leaves out thermal and zero-point expansion."]}, "run_times": {"this_property": ["r²SCAN single point, 2 runs (56 atoms): 8 s (18 k-points) and 20 s (72 k-points) on 16 vCPUs (AMD EPYC).", "r²SCAN single point with band energies, 4 runs (56 atoms, 18 k-points): from 12 s (bands at 10 k-points) to 33 s (bands at 37 k-points) on 16 vCPUs, summing to 92 s.", "r²SCAN+SOC single point with band energies (56 atoms, 18 k-points, with a search for the band edges over many further k-points): 4.4 min on 16 vCPUs (Intel Xeon).", "Together these used 1.7 vCPU-hours."]}}